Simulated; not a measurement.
{"formula": "K2ThTe3O12", "space_group": "Pnma", "property": "relaxed structure and formation energy", "method": {"name": "r²SCAN", "program": "our DFT code", "known_error": "On oxides and halides in our tests, it missed measured formation enthalpies by 0.07 eV per atom and volumes by 1% on average. Its competing phases and elements may have used any of our builds. Put on one zero, their energies agreed within 0.13 meV per atom in nine of ten, but about one magnetic run in fifty ended in another state."}, "notes": ["A learned potential took the relaxation's first steps, and DFT finished it. No distortion of lower symmetry was looked for, except any that an order of spins or orbitals brings, so the crystal may be unstable against one.", "The values with spin–orbit coupling rest on a further run, with no atom moved. All the others leave it out. In our tests on ThN and ThTe, the coupling raised the formation energy by 0.01 eV per atom in our DFT code, but by 0.06 and 0.03 in VASP.", "The hull is built from a list of measured and predicted phases of these elements, in the same method. Most of those were relaxed by a learned potential and then loosely by DFT, which in a few left the potential's cell as it was.", "In our tests the cohesive energies of Th to Cm missed by up to 1 eV per atom.", "A label such as K1 counts that element's sites, in the structure's order.", "The formation energy is relative to bcc K, fcc Th, trigonal Te and O₂ molecules.", "Our list of phases has no other structure of this formula, so none was compared.", "Thorium has no stable isotope, so this crystal is radioactive.", "The gap in r²SCAN is typically 20 to 30% too narrow, by our tests."], "structure": {"cell": {"a": 11.541, "b": 7.353, "c": 12.456}, "sites": [["K", "4c", 0.0466, 0.25, 0.0802], ["K", "4c", 0.4393, 0.25, 0.1069], ["Th", "4c", 0.4884, 0.25, 0.7363], ["Te", "4c", 0.1989, 0.25, 0.5764], ["Te", "8d", 0.2446, 0.5031, 0.8313], ["O", "4c", 0.0373, 0.25, 0.5789], ["O", "4c", 0.3014, 0.25, 0.8485], ["O", "4c", 0.3078, 0.25, 0.3033], ["O", "4c", 0.3583, 0.25, 0.5925], ["O", "8d", 0.0975, 0.0539, 0.8836], ["O", "8d", 0.1094, 0.0351, 0.2692], ["O", "8d", 0.1735, 0.0642, 0.6915], ["O", "8d", 0.1953, 0.0526, 0.4737]], "relaxed_in": "r²SCAN", "before_relaxation": {"source": "a measured one from the Crystallography Open Database", "space_group": "Pnma", "cell": {"a": 11.451, "b": 7.335, "c": 12.491}, "sites": [["K", "4c", 0.052, 0.25, 0.0796], ["K", "4c", 0.4357, 0.25, 0.1036], ["Th", "4c", 0.4879, 0.25, 0.7381], ["Te", "4c", 0.2005, 0.25, 0.5762], ["Te", "8d", 0.2439, 0.5035, 0.8313], ["O", "4c", 0.0369, 0.25, 0.5764], ["O", "4c", 0.3007, 0.25, 0.85], ["O", "4c", 0.31, 0.25, 0.3044], ["O", "4c", 0.3611, 0.25, 0.5927], ["O", "8d", 0.0938, 0.0536, 0.883], ["O", "8d", 0.1098, 0.0374, 0.2702], ["O", "8d", 0.1749, 0.0632, 0.6914], ["O", "8d", 0.198, 0.0534, 0.4737]]}}, "values": {"formation_energy_eV_per_atom": -1.822, "energy_above_hull_meV_per_atom": 0, "cohesive_energy_eV_per_atom": 4.52, "band_gap_eV": 2.62, "gap_is_direct": true, "least_direct_gap_eV": 2.62, "density_g_per_cm3": 5.56, "volume_Å3_per_atom": 14.68, "magnetic_order": "none", "formation_energy_with_spin_orbit_eV_per_atom": -1.81, "band_gap_with_spin_orbit_eV": 2.62, "least_direct_gap_with_spin_orbit_eV": 2.62, "dimensions_of_bonding": 3, "is_polar": false, "nearest_neighbours_Å": {"Te–O": 1.85, "Th–O": 2.34, "K–O": 2.58}, "neighbours": {"K1 and K2": "8 O at 2.58 to 3.18 Å [more O from 3.44 Å]", "Th": "9 O at 2.34 to 2.69 Å", "Te1 and Te2": "6 O at 1.85 to 2.00 Å [TeO₆ octahedron, angles 81 to 97°]", "O1": "1 Te at 1.87 Å, 1 Th at 2.37 Å and 1 K at 2.58 Å", "O2": "2 Te at 1.98 Å (139° apart) and 1 Th at 2.57 Å", "O3": "2 Te at 1.95 Å (138° apart) and 2 K at 2.88 and 3.11 Å", "O4": "1 Te at 1.85 Å, 1 Th at 2.34 Å and 1 K at 3.06 Å", "O5 and O6": "1 Te at 1.87 Å, 1 Th at 2.42 to 2.43 Å and 2 K at 2.82 to 2.96 Å", "O7": "2 Te at 1.99 and 2.00 Å (137° apart), 1 Th at 2.69 Å and 1 K at 2.85 Å", "O8": "2 Te at 1.94 Å (138° apart) and 1 K at 3.18 Å"}, "shortest_distances_of_other_pairs_Å": {"K–Th": 4.0}, "lowest_mixture_of_other_formulas": [{"formula": "K2Te2O7", "space_group": "Imma", "share_of_atoms": 0.611, "formation_energy_eV_per_atom": -1.363, "structure_is_by_analogy": true}, {"formula": "ThTeO5", "space_group": "C2/c", "share_of_atoms": 0.389, "formation_energy_eV_per_atom": -2.368, "structure_is_by_analogy": true}], "energy_above_that_mixture_meV_per_atom": -68}, "measured": ["Measured at an unlisted temperature: a = 11.451 Å, b = 7.335 Å and c = 12.491 Å (Xiao et al., Inorganic Chemistry, 2017; COD 4345207). The relaxed volume is 0.8% larger. In the measured cell, the relaxed fractional coordinates put every atom within 0.07 Å of its measured place.", "Measured: volume 14.57 Å³/atom (293 K, diffraction)."], "notes_on_the_results": {"notes": ["Through its 9 O, Th shares a face with 1 Te, edges with 4 Te, and a corner with 1 Te. Through its 6 O, Te1 shares a face with 1 Th, and corners with 1 Th and 4 Te (Te–O–Te 137 to 138°). Through its 6 O, Te2 shares edges with 2 Th, and corners with 4 Te (Te–O–Te 137 to 139°). That count leaves out K.", "The relaxed crystal is itself among the listed phases, and the Materials Project or the COD lists a sample in its space group.", "No moments survive from a start with parallel spins.", "The band gap is direct, at Γ."]}, "run_times": {"relaxation_and_ground_state": ["The learned potential PET-MAD, first guess at the structure, which DFT may not use (72 atoms): 20 s on 4 vCPUs (AMD EPYC).", "Our DFT code, r²SCAN single point, 2 runs (72 atoms): 30 s (54 k-points) and 38 s (12 k-points, spin-polarised) on 16 vCPUs (Intel Xeon).", "Our DFT code, r²SCAN single point (72 atoms, 8 k-points): 41 s on 4 vCPUs (Intel Xeon).", "Our DFT code, r²SCAN relaxation (72 atoms, 12 k-points, 6 steps): 28 s on 16 vCPUs (Intel Xeon).", "Our DFT code, r²SCAN single point with band energies, 2 runs (72 atoms, 12 k-points): 25 s (bands at 4 k-points) and 34 s (bands at 46 k-points) on 16 vCPUs.", "Our DFT code, r²SCAN+SOC single point with band energies (72 atoms, 8 k-points, bands at 10 k-points): 96 s on 16 vCPUs (Intel Xeon).", "Together these used 71 vCPU-minutes."]}}